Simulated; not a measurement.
{"formula": "KSr2PuCl8", "space_group": "P2/m", "property": "relaxed structure and formation energy", "method": {"name": "r²SCAN+rVV10", "program": "dft", "known_error": "On compounds of Pa to Cm in our tests, with or without rVV10, it missed over 50 measured formation enthalpies by 0.07 to 0.08 eV per atom and 147 volumes by 2.2% on average."}, "notes": ["The values with spin–orbit coupling rest on a further run, with no atom moved and the spins started along c. All the others leave it out. With Pa to Cm we haven't tested the coupling's effect on the formation energy against measurement, and it can differ much between functionals and between programs.", "The hull is built from a list of measured and predicted phases of these elements, in the same method. Most of those were relaxed by a learned potential and then loosely by DFT, which in a few left the potential's cell as it was.", "In our tests the cohesive energies of Th to Cm missed by up to 1 eV per atom.", "The density takes Pu's mass number as 244.", "A label such as Cl1 counts that element's sites, in the structure's order.", "Our list of phases has no other structure of this formula, so none was compared.", "A partly filled 5f shell has several states in r²SCAN, and a calculation can end in one that is up to 0.1 eV per atom above the lowest, with another gap and another ranking of the magnetic orders.", "The moments on plutonium are the spins alone, without the orbital moment, which opposes the spin and is usually as large or larger. The real moments on plutonium, and their order, may be quite different, or they may vanish. With five 5f electrons plutonium's real moment is about 1 μB at most, and with six it is zero, so a larger spin here doesn't mean a larger real moment.", "Plutonium has no stable isotope, so this crystal is radioactive.", "With spin–orbit coupling a gap in r²SCAN+rVV10 is usually too narrow, so it needn't be nearer the real one than the gap without.", "r²SCAN+rVV10 can choose the wrong magnetic order, or give one to a crystal that really has none."], "caution": "Some of these results are doubtful; see the notes after them.", "structure": {"cell": {"a": 6.551, "b": 9.013, "c": 6.43, "beta": 90.26}, "sites": [["K", "1a", 0, 0, 0], ["Sr", "2l", 0.5, 0.245, 0.5], ["Pu", "1b", 0, 0.5, 0], ["Cl", "2m", 0.2573, 0, 0.3792], ["Cl", "2n", 0.2479, 0.5, 0.3497], ["Cl", "4o", 0.2441, 0.2773, 0.8627]], "relaxed_in": "r²SCAN+rVV10", "before_relaxation": {"source": "a calculated one from the Alexandria database", "space_group": "P2/m", "cell": {"a": 6.714, "b": 9.04, "c": 6.745, "beta": 90.04}, "sites": [["K", "1a", 0, 0, 0], ["Sr", "2l", 0.5, 0.2471, 0.5], ["Pu", "1b", 0, 0.5, 0], ["Cl", "2m", 0.2804, 0, 0.3521], ["Cl", "2n", 0.2683, 0.5, 0.319], ["Cl", "4o", 0.2272, 0.2838, 0.8365]]}}, "values": {"formation_energy_eV_per_atom": -2.614, "energy_above_hull_meV_per_atom": 91, "cohesive_energy_eV_per_atom": 4.2, "band_gap_eV": 1.15, "gap_is_direct": true, "least_direct_gap_eV": 1.15, "density_g_per_cm3": 3.25, "volume_Å3_per_atom": 31.64, "magnetic_order": "ferromagnetic", "kind_of_order_is_decided_in_this_method": false, "net_moment_μB_per_formula_unit": 5.0, "formation_energy_with_spin_orbit_eV_per_atom": -2.606, "band_gap_with_spin_orbit_eV": 0.98, "dimensions_of_bonding": 3, "is_polar": false, "nearest_neighbours_Å": {"Pu–Cl": 2.72, "Sr–Cl": 2.83, "K–Cl": 2.96}, "neighbours": {"K": "6 Cl (2 at 2.96 and 4 at 3.10 Å) [KCl₆ octahedron, angles 72 to 108°]", "Sr": "6 Cl (2 at 2.83, 2 at 2.89 and 2 at 2.99 Å) [SrCl₆ octahedron, angles 77 to 102°]", "Pu": "6 Cl (4 at 2.72 and 2 at 2.77 Å) [PuCl₆ octahedron, angles 85 to 95°]", "Cl1": "2 Sr at 2.83 Å and 1 K at 2.96 Å", "Cl2": "1 Pu at 2.77 Å and 2 Sr at 2.99 Å", "Cl3": "1 Pu at 2.72 Å, 1 Sr at 2.89 Å and 1 K at 3.10 Å"}, "lowest_mixture_of_other_formulas": [{"formula": "SrCl2", "space_group": "Pnma", "share_of_atoms": 0.5, "formation_energy_eV_per_atom": -2.932, "structure_is_by_analogy": true}, {"formula": "K2PuCl5", "space_group": "Pnma", "share_of_atoms": 0.333, "formation_energy_eV_per_atom": -2.459, "structure_is_from": "the Materials Project"}, {"formula": "PuCl3", "space_group": "P6_3/m", "share_of_atoms": 0.167, "formation_energy_eV_per_atom": -2.514, "structure_is_from": "the Materials Project"}], "energy_above_that_mixture_meV_per_atom": 91}, "notes_on_the_results": {"notes": ["DFT reaches this structure both by itself and after a learned potential has taken the relaxation's first steps. No distortion of lower symmetry was looked for, except any that an order of spins or orbitals brings, so the crystal may be unstable against one.", "The lowest orders that were compared lie within 1 meV per magnetic atom of each other, so in this method the crystal would order only below about 10 K, if at all, unless other pairs of spins couple more strongly.", "Through its 6 Cl, Sr shares edges with 2 Sr, and corners with 4 Pu. Through its 6 Cl, Pu shares corners with 8 Sr. That count leaves out K.", "The formation energy is relative to bcc K, fcc Sr (ferromagnetic in r²SCAN+rVV10, unlike the real metal; the moments lower that metal by about 8 meV per Sr atom), distorted δ-Pu (not its usual form, antiferromagnetic in r²SCAN+rVV10, unlike the real metal) and Cl₂ molecules.", "The SrCl₂ in the mixture lies 9 meV per atom below a measured form, which is in space group Fm-3m (COD 1541509).", "The magnetic order is undecided, since the lowest states are too close to rank with confidence.", "The band gap is direct, at the zone-boundary point k = (0.5, 0, 0). Both edges of the gap belong to the majority spin. The valence bands are as high at the zone-boundary point k = (0, 0.5, 0), to within 0.01 eV. r²SCAN puts the filled 5f levels of plutonium too high and the empty ones too low, so the real gap may be much wider than r²SCAN's, as it was by 1.5 to 2 eV in our tests of three dioxides. Here k is in the reciprocal axes of the conventional cell."]}, "run_times": {"relaxation_and_ground_state": ["The learned potential PET-OMat, first guess at the structure, which DFT may not use (12 atoms): 11 s on 4 vCPUs (AMD EPYC).", "r²SCAN+rVV10 single point, 6 runs (12 atoms, spin-polarised): from 44 s (3×3×3 k-mesh, light settings) to 2.0 min (24 k-points) on 4 vCPUs (Intel Xeon), summing to 6.9 min.", "r²SCAN+rVV10 single point, 10 runs (spin-polarised): from 16 s (24 atoms, 12 k-points, light settings) to 71 s (12 atoms, 96 k-points) on 16 vCPUs (Intel Xeon), summing to 6.2 min.", "r²SCAN+rVV10 relaxation, 2 runs (12 atoms, spin-polarised): 70 s (16 k-points, 7 steps) and 6.8 min (24 k-points, 23 steps) on 16 vCPUs.", "r²SCAN+rVV10 single point with band energies, 3 runs (12 atoms, spin-polarised): from 13 s (3×3×3 k-mesh, bands at 17 k-points) to 59 s (96 k-points, bands at 88 k-points) on 16 vCPUs, summing to 2.1 min.", "r²SCAN+rVV10+SOC single point with band energies, 2 runs (12 atoms, 3×3×3 k-mesh): 73 s (bands at 17 k-points) and 12 min (with a search for the band edges over many further k-points) on 16 vCPUs.", "Together these used 8.3 vCPU-hours."]}}